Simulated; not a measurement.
{"formula": "AgZn2GaSe4", "space_group": "Pm", "property": "dielectric response", "method": {"name": "r²SCAN perturbation theory, at 0 K", "program": "dft", "known_error": "In our tests against measurements, in r²SCAN, electronic permittivities were typically 5% off (81 crystals)."}, "notes": ["HSE06, or a U, can also open a gap in a crystal that is really a metal, and an insulator's response then doesn't apply to it.", "The remaining notes are on the crystal's structure and ground state.", "r²SCAN puts Cu's and Ag's filled d levels too high, so such a compound's gap is typically 0.6 to 1.1 eV too narrow, and can close."], "caution": "Some of these results are doubtful; see the notes after them.", "values": {"static_permittivity": null, "electronic_permittivity": null, "ionic_permittivity": null, "refractive_index": null, "principal_refractive_indices": null, "birefringence": null, "reflectance_below_the_gap": null, "electronic_polarisability_Å3_per_formula_unit": null, "static_permittivity_tensor": null, "electronic_permittivity_tensor": null, "born_charges_e": null, "infrared_active_frequencies_cm-1": null, "permittivity_that_each_adds": null, "other_optical_frequencies_cm-1": null, "highest_polar_longitudinal_frequency_cm-1": null}, "structure": {"cell": {"a": 6.748, "b": 4, "c": 7.11, "beta": 89.78}, "sites": [["Ag", "1a", 0, 0, 0], ["Zn", "1a", 0.4991, 0, 0.3402], ["Zn", "1b", 0.0354, 0.5, 0.4972], ["Ga", "1b", 0.4967, 0.5, 0.8173], ["Se", "1a", 0.1427, 0, 0.3367], ["Se", "1a", 0.6165, 0, 0.9944], ["Se", "1b", 0.1497, 0.5, 0.8144], ["Se", "1b", 0.6512, 0.5, 0.4992]], "relaxed_in": "r²SCAN", "starting_structure": "a calculated one from the Materials Project"}, "ground_state": {"method": "r²SCAN", "program": "dft", "energy_above_hull_meV_per_atom": 57, "magnetic_order": "none"}, "notes_on_the_results": {"notes": ["No permittivity is given. In r²SCAN the crystal has no gap, so it screens a steady field completely.", "The crystal has no gap in r²SCAN, and a separate run found one of 0.56 eV in HSE06.", "The remaining notes are on the crystal's structure and ground state.", "Another structure of this formula, one from the Materials Project in space group I-42m, lies 48 meV per atom below the crystal."]}}